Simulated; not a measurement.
{"formula": "Cd2BiI", "space_group": "I-42d", "property": "a calculation that gave no result", "of": {"calculation": "an absorption spectrum with spin–orbit coupling", "settings": {"gap": "HSE06", "wavelength": 589, "thickness": 500}}, "method": {"name": "an absorption spectrum with spin–orbit coupling, for the crystal as relaxed in r²SCAN+rVV10", "program": "dft"}, "notes": ["The remaining notes are on the crystal's structure and ground state.", "The ground state's two gaps alone don't show whether spin–orbit coupling has inverted the bands.", "Without spin–orbit coupling, the gap in r²SCAN+rVV10 of a compound of Pb, Bi or Po can be far wider than the real one, as it is in PbTe and Bi₂Te₃.", "With spin–orbit coupling a gap in r²SCAN+rVV10 is usually too narrow, unless the bands are inverted, so it needn't be nearer the real one than the gap without."], "structure": {"cell": {"a": 6.676, "c": 13.924}, "sites": [["Cd", "8d", 0.2139, 0.25, 0.125], ["Bi", "4a", 0, 0, 0], ["I", "4b", 0, 0, 0.5]], "relaxed_in": "r²SCAN+rVV10", "starting_structure": "a calculated one from the Alexandria database"}, "ground_state": {"method": "r²SCAN+rVV10", "program": "dft", "energy_above_hull_meV_per_atom": 102, "magnetic_order": "none"}, "notes_on_the_results": {"notes": ["With spin–orbit coupling r²SCAN's bands have no gap, against 0.31 eV without it, and a metal's spectrum with the coupling hasn't been set up here."]}, "run_times": {"this_calculation": ["r²SCAN single point, 2 runs (8 atoms): 17 s (32 k-points) and 31 s (147 k-points) on 4 vCPUs (Intel Xeon).", "r²SCAN single point with band energies, 2 runs (8 atoms, 75 k-points): 20 s (bands at 12 k-points) and 47 s (bands at 62 k-points) on 4 vCPUs (Intel Xeon).", "r²SCAN+SOC single point with band energies (8 atoms, 75 k-points, with a search for the band edges over many further k-points): 34 s on 16 vCPUs (Intel Xeon).", "Together these used 17 vCPU-minutes."]}}